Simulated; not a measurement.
{"formula": "LiIn", "space_group": "Fd-3m", "property": "sound speeds, the Debye temperature, and rough estimates of the thermal conductivity", "method": {"name": "Christoffel's equation for sound, starting from the crystal as relaxed in AM05", "program": "VASP 6.6.1", "run_in": "AM05", "by_quantity": ["Debye temperature, longitudinal speed of sound, transverse speed of sound: AM05, from the elastic constants"], "in_general": "The elastic constants, from strained cells in the ground state's own method, give the speeds and the Debye temperature. Cahill's model gives the conductivity of a glass, and Slack's formula a rough one for the crystal, with no scattering calculated and the anharmonicity guessed from Poisson's ratio. In our test on 51 measured crystals, with r²SCAN's elastic constants, Slack's was typically off by a factor of 2.6, either way. The ground state's own program gives the stresses. Our own scripts fit the elastic constants to them, and apply the published formulas."}, "structure": {"origin_choice": 2, "cell": {"a": 6.792}, "sites": [["Li", "8a", 0.125, 0.125, 0.125], ["In", "8b", 0.375, 0.375, 0.375]], "relaxed_in": "AM05", "starting_structure": "a measured one from the Crystallography Open Database"}, "values": {"longitudinal_sound_speed_of_a_polycrystal_in_km/s": 3.26, "shear_sound_speed_of_a_polycrystal_in_km/s": 1.62, "Debye_mean_of_the_sound_speeds_in_km/s": 1.66, "highest_sound_speed_in_any_direction_in_km/s": 3.9, "lowest_sound_speed_in_any_direction_in_km/s": 0.8, "acoustic_impedance_of_a_polycrystal_in_MRayl": 16.9, "Debye_temperature_from_the_elastic_constants_in_K": 184, "least_lattice_thermal_conductivity_at_300_K_by_Cahill's_model_in_W/(m_K)": 0.48, "lattice_thermal_conductivity_at_300_K_by_Slack's_formula_in_W/(m_K)": null}, "notes_on_the_results": {"notes": ["Sound, from the elastic constants by VASP's AM05: in a polycrystal 3.26 km/s lengthwise and 1.62 in shear, from a bulk modulus of 36.9 GPa, a shear modulus of 13.6 GPa and a density of 5.16 g/cm³. Its acoustic impedance is 16.9 MRayl.", "The three waves' speeds in km/s are 2.83, 2.46 and 2.46 along a. Over all directions they range from 0.80 to 3.90.", "Debye temperature: 184 K, from a mean speed of 1.66 km/s, which is over the single crystal's directions and weights the slowest waves most.", "Cahill's model gives 0.48 W/(m K) at 300 K for the conductivity that its lattice would have as a glass, which is roughly the least that it could have.", "In AM05 it is a metal, whose electrons carry and scatter heat, so Slack's estimate is left out."]}, "run_times": {"this_calculation": ["The learned potential PET-OMat, finite-difference Hessian to precondition DFT's relaxation, 2 runs (4 atoms): 9 s each on 4 vCPUs (AMD EPYC).", "VASP, AM05 relaxation in a fixed cell for the elastic constants, 2 runs (4 atoms, 15×15×15 k-mesh, 3 steps): 2.5 to 3.4 min each on 16 vCPUs.", "Together these used 95 vCPU-minutes."]}}